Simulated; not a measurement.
{"formula": "ScCoCuAl", "space_group": "F-43m", "property": "Bader charges", "method": {"name": "r²SCAN, with Bader's analysis of the density", "program": "our DFT code", "known_error": "In our tests on over 100 crystals, our DFT code's and VASP's mean charges of an element differed by 0.01 e in the median, and by about 0.3 e at most, in perchlorates, where our DFT code's match a calculation with all the electrons."}, "notes": ["A Bader charge is not an oxidation state: in a salt it's usually smaller, and in an alloy it also counts how the atoms share the space.", "Our own script averages the atoms' charges, and gives any maximum of the density on a bond between two like atoms of a non-metal or metalloid to those atoms.", "Electrons between the atoms, as in an electride, count as an atom's unless the density has a maximum there.", "The remaining notes are on the crystal's structure and ground state.", "r²SCAN puts the magnetic metals Cr, Fe and Co too low in energy beside many of their compounds, so one that has been made can seem unstable, most of all where that element is among its competing phases.", "r²SCAN can give a metal moments that are too large, or that the real one lacks, and can choose the wrong order."], "structure": {"cell": {"a": 6.119}, "sites": [["Sc", "4a", 0, 0, 0], ["Co", "4c", 0.25, 0.25, 0.25], ["Cu", "4d", 0.75, 0.75, 0.75], ["Al", "4b", 0.5, 0.5, 0.5]], "relaxed_in": "r²SCAN", "starting_structure": "a calculated one from the Open Quantum Materials Database"}, "values": {"mean_charges_e": {"Sc": 1.48, "Co": -1.23, "Cu": -1.22, "Al": 0.98}, "mean_basin_volumes_Å3": {"Sc": 10.1, "Co": 18.5, "Cu": 17.9, "Al": 10.8}}, "ground_state": {"method": "r²SCAN", "program": "our DFT code", "energy_above_hull_meV_per_atom": 29, "magnetic_order": "antiferromagnetic"}, "run_times": {"this_property": ["Our DFT code, r²SCAN single point with Bader charges (8 atoms, 2,048 k-points, spin-polarised): 70 s on 16 vCPUs (AMD EPYC)."]}}